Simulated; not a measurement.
{"material": "amorphous Al₀.₆Mg₀.₄O₀.₉₅N₀.₂₄ on 4H-SiC", "family": "amorphous insulators on GaN and silicon carbide", "design": {"channel": "4H-SiC", "host": "Al", "guest": "Mg", "share": 0.4, "nitrogen": 0.2}, "what": "one cell of amorphous Al₀.₆Mg₀.₄O₀.₉₅N₀.₂₄", "formula": "Al36Mg24N14O57", "method": "Quenched from the melt with the learned potential PET-MAD, which also gave the vibrations, and relaxed with its cell in r²SCAN (our DFT code). The gap with vibrations is from one snapshot, so its difference from the gap at rest is noisy. A gap is at Γ. It passes over one filled level for every 20 anions, and up to as many empty ones that are spread over fewer than ten atoms. The optical permittivity is from r²SCAN in VASP.", "check_against_measurements": {"summary": "Barriers for holes were compared with 18 photoemission values from three groups, mostly of simple oxides on GaN. A change of insulator within one group's values was 0.63 eV off, against 1.03 eV for predicting no change, but among the metal oxides alone it was hardly better than predicting no change. Barriers for electrons failed the same check (1.6 eV off, no better than no change), and oxynitrides, the interface's own dipole and the other properties are unchecked.", "properties": {"barrier for holes": {"bar": "missed, with an error in a change of 0.63 eV, where 0.5 was allowed and predicting no change gives 1.03", "least_change_taken_as_resolved": "0.65 eV"}}, "failed": {"barrier for electrons": "an error in a change of 1.63 eV, against a bar of 0.50 and 1.60 for predicting no change"}}, "known_limit": "Against 12 measured cases on GaN and SiC, ten of this method's conduction edges were within about 0.8 eV, as often high as low. MgO's was about 3 eV too low, and that of an oxide of Al and Ti 1.5 eV too high. So a change in the barrier for electrons between insulators was no better than predicting none.", "caveats": ["By our own rule, a cell is partly crystallised if its cations' strongest Bragg peak is over half a perfect crystal's. Glassy ones have 0.15 to 0.4 of it, and some lie between.", "The hybrid's gaps of these glasses can miss those of real films by about 2 eV either way. Silica's is 9.9 eV against a measured 8.9 (Afanas'ev and Stesmans, 2000), and MgO's barriers on GaN are 2.3 eV for holes and 0.1 for electrons, against a measured 1.2 and 2.8 (Supardan and colleagues, 2019)."], "quench_ps": 14.1, "partly_crystallised": false, "density_g_cm3": 2.788, "optical_permittivity_zz": 2.996, "gap_ev": {"r2scan": 3.11, "hse06": 3.951, "dielectric_dependent_pbe0": 5.381, "dielectric_dependent_pbe0_with_vibrations": 5.324}, "cations": {"Al": {"anions_around": 4.083, "median_bond_angstrom": 1.804}, "Mg": {"anions_around": 4.292, "median_bond_angstrom": 2.05}}, "largest_force_left_ev_angstrom": 0.044, "structure_from_learned_potential": {"lattice_angstrom": [[11.67, 0.0, 0.0], [0.0, 11.67, 0.0], [0.0, 0.0, 11.67]], "sites_fractional": [["O", 0.5797, 0.1739, 0.8853], ["Al", 0.9502, 0.1633, 0.5669], ["Al", 0.692, 0.2224, 0.5756], ["Mg", 0.0477, 0.5355, 0.1835], ["O", 0.1178, 0.0099, 0.4142], ["O", 0.3858, 0.0725, 0.9971], ["O", 0.8115, 0.6357, 0.4424], ["O", 0.3845, 0.6792, 0.7102], ["Al", 0.0955, 0.0345, 0.8159], ["O", 0.0312, 0.1082, 0.201], ["Al", 0.8426, 0.2642, 0.3727], ["O", 0.5527, 0.5462, 0.0385], ["N", 0.8184, 0.2546, 0.2138], ["Mg", 0.7434, 0.9071, 0.3373], ["N", 0.6625, 0.0915, 0.6463], ["N", 0.8967, 0.7399, 0.6789], ["Mg", 0.3426, 0.1885, 0.2859], ["Mg", 0.2312, 0.0709, 0.0781], ["Al", 0.0074, 0.0007, 0.308], ["O", 0.2245, 0.7878, 0.3665], ["O", 0.9473, 0.3942, 0.7922], ["O", 0.6045, 0.6957, 0.3014], ["Mg", 0.621, 0.3434, 0.8931], ["O", 0.1294, 0.3956, 0.2036], ["O", 0.177, 0.668, 0.5651], ["Al", 0.3546, 0.0624, 0.6681], ["O", 0.9856, 0.1479, 0.8221], ["O", 0.2911, 0.0216, 0.534], ["Al", 0.6367, 0.6317, 0.9537], ["Al", 0.4771, 0.9938, 0.2405], ["Al", 0.9621, 0.7648, 0.3189], ["Mg", 0.6186, 0.4797, 0.6075], ["O", 0.5807, 0.9443, 0.3326], ["Mg", 0.6487, 0.1994, 0.2304], ["Al", 0.9199, 0.3946, 0.9472], ["O", 0.4841, 0.1438, 0.2051], ["Al", 0.8307, 0.7561, 0.5346], ["Al", 0.1658, 0.6495, 0.4179], ["N", 0.4971, 0.4297, 0.785], ["Al", 0.5221, 0.4408, 0.1403], ["O", 0.2248, 0.9024, 0.0981], ["O", 0.7626, 0.5027, 0.6684], ["Al", 0.7481, 0.6497, 0.3025], ["Al", 0.8772, 0.1203, 0.1796], ["Al", 0.3573, 0.8479, 0.0537], ["O", 0.961, 0.5242, 0.0231], ["O", 0.9674, 0.1909, 0.4182], ["Mg", 0.7776, 0.8795, 0.9765], ["O", 0.0268, 0.2952, 0.0135], ["Al", 0.5073, 0.162, 0.0402], ["O", 0.0428, 0.9105, 0.7582], ["O", 0.869, 0.0751, 0.0334], ["O", 0.7786, 0.5534, 0.1887], ["Al", 0.9302, 0.5335, 0.4289], ["O", 0.6988, 0.2244, 0.4207], ["Al", 0.8852, 0.422, 0.6499], ["Mg", 0.3377, 0.6126, 0.5644], ["Al", 0.9887, 0.1532, 0.9767], ["Al", 0.5007, 0.5997, 0.3652], ["Al", 0.4432, 0.3406, 0.665], ["O", 0.3603, 0.2158, 0.6691], ["Mg", 0.0896, 0.2511, 0.2817], ["O", 0.3386, 0.5807, 0.9048], ["O", 0.8924, 0.0248, 0.5819], ["O", 0.6797, 0.7504, 0.0379], ["O", 0.2492, 0.517, 0.4008], ["O", 0.9493, 0.8279, 0.4553], ["O", 0.0931, 0.0413, 0.9738], ["O", 0.7127, 0.999, 0.8774], ["Al", 0.6014, 0.059, 0.7832], ["Mg", 0.2221, 0.2314, 0.775], ["O", 0.65, 0.1176, 0.084], ["N", 0.1487, 0.6491, 0.0887], ["Mg", 0.2536, 0.7066, 0.818], ["O", 0.9837, 0.4991, 0.5678], ["Al", 0.2913, 0.5972, 0.0488], ["O", 0.038, 0.8673, 0.2331], ["O", 0.4787, 0.897, 0.1259], ["O", 0.4476, 0.5267, 0.2447], ["O", 0.2355, 0.2149, 0.1579], ["N", 0.9351, 0.7829, 0.9693], ["N", 0.2436, 0.0577, 0.785], ["O", 0.8232, 0.772, 0.257], ["O", 0.4362, 0.7001, 0.4569], ["O", 0.3053, 0.4482, 0.0831], ["Al", 0.0469, 0.6472, 0.9708], ["O", 0.3731, 0.709, 0.1101], ["Mg", 0.557, 0.816, 0.4393], ["N", 0.8451, 0.2673, 0.6277], ["Al", 0.7326, 0.1324, 0.9607], ["Al", 0.2912, 0.3785, 0.4587], ["Mg", 0.1918, 0.7744, 0.2022], ["O", 0.8553, 0.0158, 0.2881], ["O", 0.5723, 0.3182, 0.5837], ["Al", 0.8786, 0.251, 0.7835], ["O", 0.3383, 0.0083, 0.3065], ["N", 0.7113, 0.8537, 0.5126], ["O", 0.6228, 0.3743, 0.236], ["O", 0.5023, 0.3217, 0.0363], ["O", 0.7648, 0.5686, 0.9149], ["Mg", 0.7872, 0.6299, 0.7637], ["Al", 0.9807, 0.7828, 0.8111], ["Al", 0.1844, 0.3303, 0.0664], ["O", 0.2072, 0.2486, 0.4216], ["Mg", 0.3784, 0.3978, 0.9345], ["O", 0.3957, 0.3322, 0.3588], ["Al", 0.4528, 0.5788, 0.8036], ["Al", 0.1759, 0.1251, 0.5026], ["Al", 0.254, 0.9321, 0.404], ["N", 0.0306, 0.6242, 0.3379], ["N", 0.855, 0.4167, 0.3701], ["N", 0.0895, 0.6669, 0.823], ["Mg", 0.0494, 0.8955, 0.0594], ["Al", 0.3591, 0.9967, 0.8698], ["Mg", 0.2954, 0.4512, 0.2501], ["N", 0.4659, 0.9825, 0.7524], ["Al", 0.7764, 0.4083, 0.235], ["N", 0.7961, 0.2777, 0.9155], ["Mg", 0.8305, 0.6483, 0.055], ["Mg", 0.4761, 0.8106, 0.7735], ["Mg", 0.5617, 0.3535, 0.402], ["O", 0.3511, 0.8428, 0.901], ["Al", 0.7475, 0.9832, 0.586], ["Mg", 0.0525, 0.6205, 0.6608], ["O", 0.2385, 0.3072, 0.9204], ["O", 0.3462, 0.431, 0.588], ["Mg", 0.5427, 0.7374, 0.1465], ["Mg", 0.9961, 0.8954, 0.5996], ["O", 0.093, 0.1614, 0.6203], ["O", 0.5732, 0.509, 0.4555], ["O", 0.5711, 0.6772, 0.826]]}, "structure_after_r2scan": {"lattice_angstrom": [[11.783, -0.001, -0.136], [-0.001, 11.485, -0.198], [-0.136, -0.198, 11.723]], "sites_fractional": [["O", 0.5801, 0.1727, 0.8856], ["Al", 0.9529, 0.1571, 0.5699], ["Al", 0.6895, 0.2202, 0.5721], ["Mg", 0.047, 0.5374, 0.1828], ["O", 0.1239, 0.0157, 0.4092], ["O", 0.388, 0.0751, 0.9948], ["O", 0.8138, 0.6317, 0.4411], ["O", 0.3782, 0.6752, 0.7131], ["Al", 0.0989, 0.0344, 0.8199], ["O", 0.0255, 0.1077, 0.1998], ["Al", 0.842, 0.2529, 0.3736], ["O", 0.5576, 0.5575, 0.05], ["N", 0.815, 0.2479, 0.2147], ["Mg", 0.7428, 0.9047, 0.3366], ["N", 0.6646, 0.0921, 0.6489], ["N", 0.8994, 0.7394, 0.6804], ["Mg", 0.344, 0.1881, 0.2807], ["Mg", 0.2337, 0.0735, 0.066], ["Al", 0.0012, 0.0128, 0.3163], ["O", 0.2268, 0.7889, 0.3661], ["O", 0.9412, 0.395, 0.7918], ["O", 0.6076, 0.6979, 0.3033], ["Mg", 0.6204, 0.3428, 0.8914], ["O", 0.1331, 0.3999, 0.2003], ["O", 0.1752, 0.6757, 0.5656], ["Al", 0.3515, 0.0626, 0.6692], ["O", 0.9849, 0.1464, 0.8173], ["O", 0.2923, 0.025, 0.5324], ["Al", 0.6368, 0.6332, 0.9543], ["Al", 0.4787, 0.994, 0.2412], ["Al", 0.9638, 0.7673, 0.3205], ["Mg", 0.6176, 0.4831, 0.6093], ["O", 0.5833, 0.9508, 0.3348], ["Mg", 0.6497, 0.194, 0.2324], ["Al", 0.9169, 0.3956, 0.9455], ["O", 0.4855, 0.1444, 0.2026], ["Al", 0.8324, 0.7541, 0.5358], ["Al", 0.1648, 0.6544, 0.4179], ["N", 0.4949, 0.4264, 0.7895], ["Al", 0.5278, 0.4453, 0.1432], ["O", 0.2246, 0.9061, 0.0967], ["O", 0.7642, 0.5021, 0.6653], ["Al", 0.7491, 0.648, 0.3033], ["Al", 0.8736, 0.1138, 0.1736], ["Al", 0.3561, 0.8485, 0.0542], ["O", 0.9559, 0.5271, 0.0242], ["O", 0.9568, 0.1618, 0.4186], ["Mg", 0.7794, 0.8814, 0.9767], ["O", 0.0245, 0.298, 0.0123], ["Al", 0.5096, 0.1625, 0.0399], ["O", 0.0516, 0.9049, 0.7632], ["O", 0.8674, 0.0706, 0.0259], ["O", 0.781, 0.5462, 0.1919], ["Al", 0.9337, 0.5311, 0.4292], ["O", 0.6969, 0.2196, 0.4186], ["Al", 0.8856, 0.42, 0.6451], ["Mg", 0.3377, 0.6186, 0.5607], ["Al", 0.9825, 0.1551, 0.9716], ["Al", 0.5054, 0.6056, 0.3693], ["Al", 0.4424, 0.3408, 0.6632], ["O", 0.3558, 0.2179, 0.6675], ["Mg", 0.0983, 0.252, 0.267], ["O", 0.3338, 0.5769, 0.9052], ["O", 0.8988, 0.0195, 0.5993], ["O", 0.6841, 0.7541, 0.0396], ["O", 0.2529, 0.5236, 0.4013], ["O", 0.9487, 0.8282, 0.4589], ["O", 0.0902, 0.0455, 0.9738], ["O", 0.7097, 0.9934, 0.8715], ["Al", 0.5991, 0.0562, 0.7798], ["Mg", 0.2135, 0.2337, 0.7659], ["O", 0.6507, 0.1155, 0.0802], ["N", 0.1458, 0.6486, 0.0906], ["Mg", 0.2504, 0.7059, 0.8205], ["O", 0.9854, 0.4969, 0.5691], ["Al", 0.2852, 0.5964, 0.0476], ["O", 0.0376, 0.8708, 0.2388], ["O", 0.4801, 0.8949, 0.1258], ["O", 0.4503, 0.5298, 0.2471], ["O", 0.2339, 0.2152, 0.1542], ["N", 0.9352, 0.7842, 0.9704], ["N", 0.2432, 0.0584, 0.784], ["O", 0.8259, 0.7672, 0.2565], ["O", 0.4417, 0.7083, 0.462], ["O", 0.3041, 0.4476, 0.0818], ["Al", 0.0434, 0.6486, 0.9732], ["O", 0.3686, 0.7092, 0.1101], ["Mg", 0.5585, 0.8278, 0.4443], ["N", 0.8449, 0.2635, 0.6227], ["Al", 0.7291, 0.1306, 0.9568], ["Al", 0.2919, 0.3827, 0.4552], ["Mg", 0.1912, 0.7799, 0.2013], ["O", 0.8505, 0.009, 0.2769], ["O", 0.5703, 0.3177, 0.5824], ["Al", 0.8749, 0.2486, 0.779], ["O", 0.343, 0.0092, 0.307], ["N", 0.7152, 0.8536, 0.5139], ["O", 0.6241, 0.3743, 0.2391], ["O", 0.5045, 0.3251, 0.0367], ["O", 0.7608, 0.5645, 0.9151], ["Mg", 0.801, 0.6245, 0.7694], ["Al", 0.9828, 0.7827, 0.8152], ["Al", 0.1838, 0.3329, 0.0623], ["O", 0.2044, 0.254, 0.4177], ["Mg", 0.3758, 0.3933, 0.9341], ["O", 0.394, 0.3344, 0.3564], ["Al", 0.446, 0.5763, 0.8065], ["Al", 0.1793, 0.1323, 0.5009], ["Al", 0.2567, 0.9364, 0.4015], ["N", 0.0299, 0.6233, 0.34], ["N", 0.862, 0.4066, 0.3747], ["N", 0.0878, 0.6625, 0.8269], ["Mg", 0.0455, 0.9046, 0.0674], ["Al", 0.3595, 0.9966, 0.8669], ["Mg", 0.2986, 0.4564, 0.2488], ["N", 0.4628, 0.981, 0.7494], ["Al", 0.7781, 0.4021, 0.2408], ["N", 0.7973, 0.2742, 0.9129], ["Mg", 0.8287, 0.6501, 0.0622], ["Mg", 0.472, 0.8077, 0.7736], ["Mg", 0.5594, 0.3539, 0.4001], ["O", 0.3495, 0.8434, 0.9013], ["Al", 0.7542, 0.981, 0.5961], ["Mg", 0.0561, 0.6209, 0.6608], ["O", 0.2333, 0.3058, 0.9171], ["O", 0.3501, 0.4345, 0.5855], ["Mg", 0.5411, 0.7289, 0.1448], ["Mg", 0.002, 0.8864, 0.6063], ["O", 0.0973, 0.1741, 0.6169], ["O", 0.5752, 0.512, 0.4575], ["O", 0.5621, 0.6767, 0.8329]]}, "run_times": ["r²SCAN and HSE06 on the channel's crystal in our DFT code (8 atoms): 8 s on 16 vCPUs (Intel Xeon).", "melt, quench and vibrations of the glass with PET-MAD, 6 runs (131 atoms): 2,327 to 3,266 s each on 4 vCPUs (AMD EPYC).", "r²SCAN relaxation of the glass in our DFT code, 6 runs (131 atoms): 96 to 586 s each on 16 vCPUs (AMD EPYC, Intel Xeon).", "levels of the glass in our DFT code, once with HSE06 and twice with dielectric-dependent PBE0, 6 runs (131 atoms): 287 to 531 s each on 16 vCPUs (AMD EPYC, Intel Xeon).", "melt and quench of the insulator on the channel with PET-MAD, 10 runs (299 atoms): 925 to 2,479 s each on 16 vCPUs (AMD EPYC, Intel Xeon).", "r²SCAN relaxation of the stack in our DFT code, 10 runs (395 atoms): 155 to 489 s each on 16 vCPUs (AMD EPYC, Intel Xeon)."]}